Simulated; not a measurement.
{"formula": "Nb2O5", "space_group": "C2/c", "property": "a dopant's or impurity's charge states, levels and formation energy", "of": {"defect": "Ru on Nb's site"}, "series": ["Guests on Nb's site in Nb2O5 (C2/c)", "Ru on Nb's site in different crystals"], "results": {"r²SCAN": {"method": {"name": "r²SCAN supercell at one k-point, searched from several starting structures in PBEsol, corrected for its size, and set against HSE06's band edges, with the energies of the states that are stable or nearly so from a larger supercell of 168 atoms", "program": "VASP 6.6.1 for the supercells and the alignment of the band edges, and our DFT code for the host's permittivities, gap in HSE06 and competing phases, with our own scripts for the search, the relaxations and the size correction", "known_error": "As it's run here, against 33 measured levels of 4d and 5d metals on a site (21 in Si or Ge), this method was 0.18 eV off on average, or 14% of the gap (35% at worst), and mostly too high, where guessing mid-gap is 26% off. Any that it didn't find in the gap (5) count as at its edge. That passed our mark. The tests of the method as it's run here weren't blind: the calculation, and our rules for which values count, were refined after results on those cases had been seen, though nothing was fitted to them. Formation energies were checked only for 8 interstitial 3d metals in Si, and were 0.43 eV (16%) from measured ones on average, and mostly too low.", "formation_energies": "They are VASP's, all raised by 0.55 eV, which is our DFT code's difference from it on single points at a charge of 0, each with its own elements. That is because VASP's PAW files here are lighter. The codes' difference can change with the guest's valence and bonds, so at another charge most of that shift may not apply."}, "values": {"host_band_gap_in_HSE06_eV": 4.06, "stable_charges": [3, 2, 1, 0, -1, -2, -3], "further_charges_may_be_stable": true, "transition_levels": [{"charges": "+3/+2", "above_valence_band_eV": 0.97, "below_conduction_band_eV": 3.09}, {"charges": "+2/+1", "above_valence_band_eV": 1.18, "below_conduction_band_eV": 2.88}, {"charges": "+1/0", "above_valence_band_eV": 1.52, "below_conduction_band_eV": 2.54}, {"charges": "0/-1", "above_valence_band_eV": 2.64, "below_conduction_band_eV": 1.42}, {"charges": "-1/-2", "above_valence_band_eV": 3.08, "below_conduction_band_eV": 0.98}, {"charges": "-2/-3", "above_valence_band_eV": 3.51, "below_conduction_band_eV": 0.55}], "formation_energy_with_fermi_level_at_valence_band_top_eV": {"+3": -2.63, "+2": -1.67, "+1": -0.49, "0": 1.03, "-1": 3.68, "-2": 6.76, "-3": 10.28}, "formation_energy_with_fermi_level_in_mid_gap_eV": 1.03, "growth_for_these_energies": {"favours_the_defect": "most", "chemical_potentials_from_elements_at_0_K_eV": {"Ru": -1.39, "Nb": -7.36}, "in_equilibrium_with": ["O₂ gas at 1000 K and 1 bar", "solid RuO₂ from the Materials Project"]}, "unpaired_electrons": {"+3": 0, "+2": 1, "+1": 2, "0": 3, "-1": 2, "-2": 1, "-3": 0}}, "bader_charges": {"method": "Bader's partition of r²SCAN's density in our DFT code, on VASP's structures and spins, in units of e. They are usually much smaller than formal charges.", "by_the_cell's_charge": {"+3": {"guest": 2.54, "atom_that_it_replaces": 2.88, "nearest_neighbours": [{"element": "O", "count": 6, "mean_charge": -0.88, "in_the_perfect_crystal": -1.17}]}, "+2": {"guest": 2.42, "atom_that_it_replaces": 2.88, "nearest_neighbours": [{"element": "O", "count": 6, "mean_charge": -0.94, "in_the_perfect_crystal": -1.17}]}, "+1": {"guest": 2.32, "atom_that_it_replaces": 2.88, "nearest_neighbours": [{"element": "O", "count": 6, "mean_charge": -1.0, "in_the_perfect_crystal": -1.17}]}, "0": {"guest": 2.2, "atom_that_it_replaces": 2.88, "nearest_neighbours": [{"element": "O", "count": 6, "mean_charge": -1.05, "in_the_perfect_crystal": -1.17}]}, "−1": {"guest": 1.98, "atom_that_it_replaces": 2.88, "nearest_neighbours": [{"element": "O", "count": 6, "mean_charge": -1.08, "in_the_perfect_crystal": -1.17}]}, "−2": {"guest": 1.77, "atom_that_it_replaces": 2.88, "nearest_neighbours": [{"element": "O", "count": 6, "mean_charge": -1.09, "in_the_perfect_crystal": -1.17}]}, "−3": {"guest": 1.57, "atom_that_it_replaces": 2.88, "nearest_neighbours": [{"element": "O", "count": 6, "mean_charge": -1.09, "in_the_perfect_crystal": -1.17}]}}}, "second_code": {"method": "Our DFT code repeated the stable states in r²SCAN as single points on VASP's structures and spins, with its own PAW files and its own energies of the elements. It then searched each for a lower electronic state, with the spin free and the atoms held. The structures, the band edges, any change in a larger supercell and any hydrogen-like estimate are taken from the first calculation, so those aren't checked.", "levels_above_valence_band": {"(+3/+2)": {"VASP_eV": 0.97, "dft_eV": 0.95, "difference_as_percent_of_the_gap": -0.3}, "(+2/+1)": {"VASP_eV": 1.18, "dft_eV": 1.16, "difference_as_percent_of_the_gap": -0.6}, "(+1/0)": {"VASP_eV": 1.52, "dft_eV": 1.51, "difference_as_percent_of_the_gap": -0.2}, "(0/−1)": {"VASP_eV": 2.64, "dft_eV": 2.58, "difference_as_percent_of_the_gap": -1.5}, "(−1/−2)": {"VASP_eV": 3.08, "dft_eV": 3.05, "difference_as_percent_of_the_gap": -0.8}, "(−2/−3)": {"VASP_eV": 3.51, "dft_eV": 3.52, "difference_as_percent_of_the_gap": 0.1}}, "formation_energy_from_the_elements_in_mid_gap": {"dft_eV": 7.0, "difference_as_percent": 8.5}, "search_by_charge": {"+3": "It found no state more than 0.05 eV lower.", "+2": "It found no state more than 0.05 eV lower.", "+1": "It found no state more than 0.05 eV lower.", "0": "It found no state more than 0.05 eV lower.", "−1": "It found no state more than 0.05 eV lower.", "−2": "It found no state more than 0.05 eV lower.", "−3": "It found no state more than 0.05 eV lower."}}, "g0w0": {"method": "Our DFT code ran G₀W₀ from r²SCAN, without spin–orbit coupling, on the host's own cell, with a k-mesh of 3×3×3, and on the defect's closed shells, with the supercell's 70 sites and one k-point. A closed shell's quasiparticle gives the level with the atoms held, and our own code corrects that for the cell's size, taking its charge as a point. VASP's energy of the relaxation that follows is added where an electron leaves, and subtracted where one arrives. A level that takes several electrons at once is the mean of its steps. These levels weren't converged in the cell's size or checked against measurements, and a d or f level can depend strongly on the functional from which G₀W₀ starts.", "host's_gap_eV": 4.08, "levels": {"(+3/+2)": {"r²SCAN's_level_as_percent_of_HSE06's_gap": 24, "G₀W₀'s_level_above_its_valence_band_eV": 0.73, "as_percent_of_its_gap": 18, "steps": [{"from_charge": 3, "to_charge": 2, "G₀W₀'s_level_with_the_atoms_held_eV": 1.39, "r²SCAN's_relaxation_energy_eV": 0.52, "change_in_a_larger_supercell_eV": -0.14}]}, "(−2/−3)": {"r²SCAN's_level_as_percent_of_HSE06's_gap": 87, "G₀W₀'s_level_above_its_valence_band_eV": 3.58, "as_percent_of_its_gap": 88, "steps": [{"from_charge": -3, "to_charge": -2, "G₀W₀'s_level_with_the_atoms_held_eV": 3.13, "r²SCAN's_relaxation_energy_eV": 0.3, "change_in_a_larger_supercell_eV": 0.14}]}}}}, "HSE06": {"method": {"name": "HSE06 supercell at one k-point, with the atoms relaxed from where r²SCAN left them after a search in PBEsol, and also from where the other hybrid did, and from its own state with a further hole, and corrected for its size, with r²SCAN's changes of energy in a larger supercell of 168 atoms", "program": "Our DFT code, after the semilocal runs in VASP 6.6.1, with our own scripts for the search, the relaxations and the size correction", "known_error": "As it's run here, against 33 measured levels of 4d and 5d metals on a site (21 in Si or Ge), this method was 0.12 eV off on average, or 10% of the gap (32% at worst), and mostly too high, where guessing mid-gap is 26% off. Any that it didn't find in the gap (6) count as at its edge. That passed our mark. The tests of the method as it's run here weren't blind: the calculation, and our rules for which values count, were refined after results on those cases had been seen, though nothing was fitted to them."}, "values": {"host_band_gap_eV": 4.08, "stable_charges": [3, 2, 1, 0, -1, -2, -3], "further_charges_may_be_stable": true, "transition_levels": [{"charges": "+3/+2", "above_valence_band_eV": 0.63, "below_conduction_band_eV": 3.45}, {"charges": "+2/+1", "above_valence_band_eV": 0.83, "below_conduction_band_eV": 3.25}, {"charges": "+1/0", "above_valence_band_eV": 1.26, "below_conduction_band_eV": 2.82}, {"charges": "0/-1", "above_valence_band_eV": 2.31, "below_conduction_band_eV": 1.77}, {"charges": "-1/-2", "above_valence_band_eV": 2.92, "below_conduction_band_eV": 1.16}, {"charges": "-2/-3", "above_valence_band_eV": 3.61, "below_conduction_band_eV": 0.47}], "capture_of_a_carrier": {"charge_before": -1, "captures": "hole", "zero_phonon_line_eV": 2.31, "relaxation_energy_eV": 0.73, "mean_phonon_energy_meV": 88, "huang_rhys_factor": 8.3, "classical_barrier_to_nonradiative_capture_eV": 0.86, "emission_peak_if_radiative_eV": 1.58, "emission_width_at_300_K_eV": 0.62}}}, "DD-RSH-CAM": {"method": {"name": "DD-RSH-CAM supercell at one k-point, with the atoms relaxed from where r²SCAN left them after a search in PBEsol, and also from where the other hybrid did, and from its own state with a further hole, and corrected for its size, with r²SCAN's changes of energy in a larger supercell of 168 atoms", "program": "Our DFT code, after the semilocal runs in VASP 6.6.1, with our own scripts for the search, the relaxations and the size correction", "known_error": "As it's run here, against 31 measured levels of 4d and 5d metals on a site (21 in Si or Ge), this method was 0.17 eV off on average, or 13% of the gap (32% at worst), and mostly too high, where guessing mid-gap is 25% off. Any that it didn't find in the gap (6) count as at its edge. That passed our mark. It gave no value for 2 more. The tests of the method as it's run here weren't blind: the calculation, and our rules for which values count, were refined after results on those cases had been seen, though nothing was fitted to them."}, "values": {"host_band_gap_eV": 4.82, "stable_charges": [3, 2, 1, 0, -1, -2, -3], "transition_levels": [{"charges": "+3/+2", "above_valence_band_eV": 0.05, "below_conduction_band_eV": 4.77}, {"charges": "+2/+1", "above_valence_band_eV": 1.51, "below_conduction_band_eV": 3.3}, {"charges": "+1/0", "above_valence_band_eV": 1.64, "below_conduction_band_eV": 3.18}, {"charges": "0/-1", "above_valence_band_eV": 2.73, "below_conduction_band_eV": 2.09}, {"charges": "-1/-2", "above_valence_band_eV": 3.32, "below_conduction_band_eV": 1.5}, {"charges": "-2/-3", "above_valence_band_eV": 4.16, "below_conduction_band_eV": 0.66}], "capture_of_a_carrier": {"charge_before": -1, "captures": "hole", "zero_phonon_line_eV": 2.73, "relaxation_energy_eV": 0.81, "mean_phonon_energy_meV": 89, "huang_rhys_factor": 9.1, "classical_barrier_to_nonradiative_capture_eV": 1.14, "emission_peak_if_radiative_eV": 1.92, "emission_width_at_300_K_eV": 0.65}}}}, "formation_energy_from_the_elements_in_mid_gap": {"about": "The guest comes from its element at 0 K, and any atom that it replaces returns to its own, so no compound limits their chemical potentials. The Fermi level is in the middle of HSE06's gap, and each method has its own lowest charge there. The elements have r²SCAN's structures and magnetic orders in each method, but for weak moments and moves worth under 0.05 eV, and any change that r²SCAN found in a larger supercell is added in each, unless the notes on HSE06 say otherwise. Unless it's noted otherwise, the r²SCAN and rev-vdW-DF2 values are VASP's, shifted by our DFT code's difference from it on single points in r²SCAN. The HSE06 value comes from the same code and supercells as its levels, with no dispersion forces. The rev-vdW-DF2 value comes from single points in VASP on r²SCAN's structures and spins, at each charge within 0.5 eV of the lowest in r²SCAN. HSE06's and rev-vdW-DF2's formation energies haven't been checked against measurements. HSE06's value rests on elemental Nb and Ru, and a hybrid is poorly suited to a metal with partly filled d bands. The shift of VASP's values is 0.55 eV upwards.", "r²SCAN": {"program": "VASP, shifted towards our DFT code", "charge": 0, "energy_eV": 7.0}, "HSE06": {"program": "our DFT code", "charge": 0, "energy_eV": 7.1, "by_charge_with_fermi_level_at_valence_band_top_eV": {"+3": 4.38, "+2": 5.01, "+1": 5.84, "0": 7.1, "−1": 9.41, "−2": 12.33, "−3": 15.94}}, "rev-vdW-DF2": {"program": "VASP, shifted towards our DFT code", "charge": 0, "energy_eV": 7.0}, "agreement": {"on_the_sign": "they agree", "spread_eV": 0.1, "spread_as_percent_of_the_mean_size": 1}}, "explaining_quantities": {"about": "These are for the first supercell, and the charges that came out stable, except those whose energy is only an estimate. Each functional relaxes from the last one's structure, and stops once it's predicted to gain under 8 meV more (16 in r²SCAN, after its first step), so distances may be a few hundredths of an Å off its own minimum, or still the last one's. One k-point can split bonds that should be equal, by as much as 6% for a soft centre in a narrow gap, and so a splitting of that size doesn't show a real distortion. A guest's move off its site may be false too. Orbitals are Kohn–Sham ones at the supercell's one k-point, which misses the band edges, and count from that functional's own valence-band top with no correction for the cell's charge, so they aren't transition levels. The nearest atoms needn't all be bonded.", "host_band_edges_on_r²SCAN's_structure_with_the_mean_potentials_aligned": {"r²SCAN": {"valence_band_top_eV": 0.0, "conduction_band_bottom_eV": 3.01}, "HSE06": {"valence_band_top_eV": -0.7, "conduction_band_bottom_eV": 3.36}}, "host_static_permittivity_in_r²SCAN_principal_values": [17.1, 30.3, 58.0], "r²SCAN": {"moments_and_shares": "within VASP's atomic spheres", "nearest_atoms_of_the_replaced_atom_Å": {"O": [1.82, 1.93, 1.96, 2.06, 2.13, 2.23]}, "by_charge": {"+3": {"nearest_atoms_Å": {"O": [1.72, 1.78, 1.8, 1.81, 2.03, 2.09]}, "guest_off_its_site_Å": 0.16, "largest_move_of_a_host_atom_Å": 0.31, "the_cell's_moment_μB": 0, "highest_filled_orbital": {"eV": -0.07, "percent_on_the_guest": 0}, "lowest_empty_orbital": {"eV": 0.73, "percent_on_the_guest": 44}}, "+2": {"nearest_atoms_Å": {"O": [1.76, 1.79, 1.85, 1.9, 1.99, 2.08]}, "guest_off_its_site_Å": 0.14, "largest_move_of_a_host_atom_Å": 0.25, "the_cell's_moment_μB": 1, "moment_on_the_guest_μB": 0.55, "highest_filled_orbital": {"eV": 0.42, "percent_on_the_guest": 41}, "lowest_empty_orbital": {"eV": 0.87, "percent_on_the_guest": 46}}, "+1": {"no_atom_moved_in_this_functional": true, "nearest_atoms_Å": {"O": [1.76, 1.86, 1.91, 1.93, 1.99, 2.06]}, "guest_off_its_site_Å": 0.15, "largest_move_of_a_host_atom_Å": 0.15, "the_cell's_moment_μB": 2, "moment_on_the_guest_μB": 1.22, "highest_filled_orbital": {"eV": 0.47, "percent_on_the_guest": 42}, "lowest_empty_orbital": {"eV": 0.99, "percent_on_the_guest": 48}}, "0": {"no_atom_moved_in_this_functional": true, "nearest_atoms_Å": {"O": [1.82, 1.91, 1.95, 1.96, 1.99, 2.08]}, "guest_off_its_site_Å": 0.16, "largest_move_of_a_host_atom_Å": 0.12, "the_cell's_moment_μB": 3, "moment_on_the_guest_μB": 1.88, "highest_filled_orbital": {"eV": 0.71, "percent_on_the_guest": 44}, "lowest_empty_orbital": {"eV": 2.03, "percent_on_the_guest": 61}}, "-1": {"nearest_atoms_Å": {"O": [1.83, 1.96, 1.97, 2.02, 2.05, 2.07]}, "guest_off_its_site_Å": 0.17, "largest_move_of_a_host_atom_Å": 0.12, "the_cell's_moment_μB": 2, "moment_on_the_guest_μB": 1.38, "highest_filled_orbital": {"eV": 1.75, "percent_on_the_guest": 66}, "lowest_empty_orbital": {"eV": 2.46, "percent_on_the_guest": 59}}, "-2": {"nearest_atoms_Å": {"O": [1.94, 1.96, 1.97, 2.02, 2.04, 2.08]}, "guest_off_its_site_Å": 0.22, "largest_move_of_a_host_atom_Å": 0.23, "the_cell's_moment_μB": 1, "moment_on_the_guest_μB": 0.82, "highest_filled_orbital": {"eV": 2.1, "percent_on_the_guest": 67}, "lowest_empty_orbital": {"eV": 2.65, "percent_on_the_guest": 58}}, "-3": {"nearest_atoms_Å": {"O": [1.95, 1.96, 1.98, 2.03, 2.08, 2.1]}, "guest_off_its_site_Å": 0.25, "largest_move_of_a_host_atom_Å": 0.25, "the_cell's_moment_μB": 0, "highest_filled_orbital": {"eV": 2.34, "percent_on_the_guest": 64}, "lowest_empty_orbital": {"eV": 3.08, "percent_on_the_guest": 1}}}}, "HSE06": {"moments_and_shares": "Hirshfeld's and Voronoi's, in our DFT code", "nearest_atoms_of_the_replaced_atom_Å": {"O": [1.78, 1.91, 1.94, 2.07, 2.12]}, "by_charge": {"+3": {"nearest_atoms_Å": {"O": [1.68, 1.73, 1.74, 1.75, 2.13]}, "guest_off_its_site_Å": 0.21, "largest_move_of_a_host_atom_Å": 0.43, "the_cell's_moment_μB": 0, "highest_filled_orbital": {"eV": -0.08, "percent_on_the_guest": 0}, "lowest_empty_orbital": {"eV": 1.72, "percent_on_the_guest": 39}}, "+2": {"nearest_atoms_Å": {"O": [1.72, 1.72, 1.83, 1.88, 2.02, 2.13]}, "guest_off_its_site_Å": 0.15, "largest_move_of_a_host_atom_Å": 0.35, "the_cell's_moment_μB": 1, "moment_on_the_guest_μB": 0.5, "highest_filled_orbital": {"eV": 0.08, "percent_on_the_guest": 27}, "lowest_empty_orbital": {"eV": 1.95, "percent_on_the_guest": 40}}, "+1": {"nearest_atoms_Å": {"O": [1.7, 1.81, 1.93, 1.94, 2.02, 2.09]}, "guest_off_its_site_Å": 0.13, "largest_move_of_a_host_atom_Å": 0.21, "the_cell's_moment_μB": 2, "moment_on_the_guest_μB": 1.16, "highest_filled_orbital": {"eV": 0.23, "percent_on_the_guest": 28}, "lowest_empty_orbital": {"eV": 2.25, "percent_on_the_guest": 44}}, "0": {"nearest_atoms_Å": {"O": [1.79, 1.91, 1.96, 1.97, 2.01, 2.09]}, "guest_off_its_site_Å": 0.15, "largest_move_of_a_host_atom_Å": 0.08, "the_cell's_moment_μB": 3, "moment_on_the_guest_μB": 1.88, "highest_filled_orbital": {"eV": 0.44, "percent_on_the_guest": 34}, "lowest_empty_orbital": {"eV": 3.07, "percent_on_the_guest": 54}}, "-1": {"nearest_atoms_Å": {"O": [1.8, 1.97, 2.0, 2.04, 2.08, 2.09]}, "guest_off_its_site_Å": 0.17, "largest_move_of_a_host_atom_Å": 0.11, "the_cell's_moment_μB": 2, "moment_on_the_guest_μB": 1.37, "highest_filled_orbital": {"eV": 1.37, "percent_on_the_guest": 56}, "lowest_empty_orbital": {"eV": 3.69, "percent_on_the_guest": 48}}, "-2": {"nearest_atoms_Å": {"O": [1.96, 1.98, 2.03, 2.06, 2.08, 2.09]}, "guest_off_its_site_Å": 0.23, "largest_move_of_a_host_atom_Å": 0.23, "the_cell's_moment_μB": 1, "moment_on_the_guest_μB": 0.81, "highest_filled_orbital": {"eV": 1.87, "percent_on_the_guest": 62}, "lowest_empty_orbital": {"eV": 3.95, "percent_on_the_guest": 47}}, "-3": {"nearest_atoms_Å": {"O": [1.98, 2.0, 2.04, 2.07, 2.12, 2.16]}, "guest_off_its_site_Å": 0.27, "largest_move_of_a_host_atom_Å": 0.26, "the_cell's_moment_μB": 0, "highest_filled_orbital": {"eV": 2.51, "percent_on_the_guest": 64}, "lowest_empty_orbital": {"eV": 4.24, "percent_on_the_guest": 0}}}}, "DD-RSH-CAM": {"moments_and_shares": "Hirshfeld's and Voronoi's, in our DFT code", "nearest_atoms_of_the_replaced_atom_Å": {"O": [1.77, 1.9, 1.94, 2.06, 2.12]}, "by_charge": {"+3": {"nearest_atoms_Å": {"O": [1.66, 1.71, 1.71, 1.73, 2.16]}, "guest_off_its_site_Å": 0.23, "largest_move_of_a_host_atom_Å": 0.47, "the_cell's_moment_μB": 0, "highest_filled_orbital": {"eV": -0.07, "percent_on_the_guest": 0}, "lowest_empty_orbital": {"eV": 2.44, "percent_on_the_guest": 40}}, "+2": {"nearest_atoms_Å": {"O": [1.8, 1.84, 1.87, 1.95, 2.01, 2.02]}, "guest_off_its_site_Å": 0.3, "largest_move_of_a_host_atom_Å": 0.14, "the_cell's_moment_μB": 1, "moment_on_the_guest_μB": 1.87, "highest_filled_orbital": {"eV": -0.12, "percent_on_the_guest": 0}, "lowest_empty_orbital": {"eV": 3.66, "percent_on_the_guest": 56}}, "+1": {"nearest_atoms_Å": {"O": [1.85, 1.86, 1.88, 1.96, 1.98, 2.0]}, "guest_off_its_site_Å": 0.21, "largest_move_of_a_host_atom_Å": 0.15, "the_cell's_moment_μB": 2, "moment_on_the_guest_μB": 1.96, "highest_filled_orbital": {"eV": 0.03, "percent_on_the_guest": 3}, "lowest_empty_orbital": {"eV": 3.74, "percent_on_the_guest": 58}}, "0": {"nearest_atoms_Å": {"O": [1.77, 1.92, 1.96, 1.97, 2.0, 2.09]}, "guest_off_its_site_Å": 0.14, "largest_move_of_a_host_atom_Å": 0.09, "the_cell's_moment_μB": 3, "moment_on_the_guest_μB": 1.94, "highest_filled_orbital": {"eV": 0.12, "percent_on_the_guest": 5}, "lowest_empty_orbital": {"eV": 4.02, "percent_on_the_guest": 54}}, "-1": {"nearest_atoms_Å": {"O": [1.79, 1.97, 2.0, 2.04, 2.08, 2.1]}, "guest_off_its_site_Å": 0.17, "largest_move_of_a_host_atom_Å": 0.11, "the_cell's_moment_μB": 2, "moment_on_the_guest_μB": 1.42, "highest_filled_orbital": {"eV": 1.2, "percent_on_the_guest": 54}, "lowest_empty_orbital": {"eV": 4.64, "percent_on_the_guest": 43}}, "-2": {"nearest_atoms_Å": {"O": [1.96, 1.97, 2.03, 2.05, 2.08, 2.09]}, "guest_off_its_site_Å": 0.23, "largest_move_of_a_host_atom_Å": 0.23, "the_cell's_moment_μB": 1, "moment_on_the_guest_μB": 0.85, "highest_filled_orbital": {"eV": 1.67, "percent_on_the_guest": 61}, "lowest_empty_orbital": {"eV": 4.9, "percent_on_the_guest": 32}}, "-3": {"nearest_atoms_Å": {"O": [1.98, 2.0, 2.06, 2.08, 2.13, 2.18]}, "guest_off_its_site_Å": 0.26, "largest_move_of_a_host_atom_Å": 0.25, "the_cell's_moment_μB": 0, "highest_filled_orbital": {"eV": 2.44, "percent_on_the_guest": 66}, "lowest_empty_orbital": {"eV": 5.0, "percent_on_the_guest": 0}}}}}, "structure": {"host": {"relaxed_in": "r²SCAN", "relaxed_by": "our DFT code", "cell": {"a": 12.795, "b": 4.893, "c": 5.577, "beta": 104.55}, "sites": [["Nb", "8f", 0.1403, 0.2423, 0.2512], ["O", "4e", 0, 0.1056, 0.25], ["O", "8f", 0.1099, 0.4453, 0.9734], ["O", "8f", 0.2055, 0.07, 0.6279]], "starting_structure": "a measured one from the Crystallography Open Database"}, "defect_in_r²SCAN": {"supercell_vectors_Å": [[6.397, -7.339, 0.03], [-7.823, -2.446, 5.362], [-4.971, -7.339, -5.421]], "the_16_nearest_atoms_from_the_guest_by_charge_Å": {"+3": [["O", 0.01, 0.85, -1.5], ["O", -1.63, -0.72, -0.11], ["O", 0.92, -1.43, -0.59], ["O", -0.62, 1.36, 1.02], ["O", 1.79, 0.8, 0.52], ["O", 0.31, -0.86, 1.88], ["O", -2.73, 1.41, -1.33], ["Nb", 2.18, -0.01, 2.59], ["O", -1.03, -1.7, -2.8], ["O", 1.01, 3.21, -0.79], ["O", 2.85, -1.54, 1.42], ["O", 2.47, 1.51, -2.14], ["Nb", -0.69, -2.44, 2.57], ["O", -0.69, -3.41, 1.01], ["Nb", -3.63, -0.04, -0.17], ["Nb", 2.87, 2.35, -0.12]], "+2": [["O", -0.1, 0.88, -1.52], ["O", 0.88, -1.42, -0.62], ["O", -1.72, -0.66, -0.09], ["O", -0.69, 1.42, 1.05], ["O", 1.72, 0.84, 0.52], ["O", 0.25, -0.85, 1.89], ["Nb", 2.1, 0.02, 2.6], ["O", -1.11, -1.68, -2.8], ["O", 2.78, -1.5, 1.42], ["O", 0.95, 3.26, -0.77], ["O", -2.88, 1.49, -1.3], ["O", 2.43, 1.55, -2.13], ["Nb", -0.76, -2.41, 2.57], ["Nb", -3.62, -0.04, -0.14], ["O", -0.77, -3.4, 1.04], ["Nb", 2.81, 2.41, -0.11]], "+1": [["O", -0.08, 0.88, -1.52], ["O", 0.87, -1.5, -0.69], ["O", -1.77, -0.71, -0.11], ["O", -0.76, 1.43, 1.04], ["O", 1.73, 0.83, 0.52], ["O", 0.23, -0.86, 1.86], ["Nb", 2.07, 0.03, 2.61], ["O", 2.75, -1.5, 1.44], ["O", -1.16, -1.68, -2.82], ["O", 0.93, 3.27, -0.75], ["O", -2.92, 1.48, -1.29], ["O", 2.42, 1.55, -2.13], ["Nb", -3.58, -0.08, -0.13], ["Nb", -0.78, -2.42, 2.57], ["Nb", -0.77, 2.47, 2.6], ["Nb", 2.77, 2.4, -0.1]], "0": [["O", -0.07, 0.89, -1.58], ["O", -1.77, -0.72, -0.13], ["O", -0.77, 1.48, 1.01], ["O", 0.92, -1.55, -0.77], ["O", 1.73, 0.83, 0.52], ["O", 0.23, -0.86, 1.88], ["Nb", 2.06, 0.03, 2.6], ["O", 2.75, -1.5, 1.42], ["O", 0.93, 3.29, -0.76], ["O", -1.17, -1.68, -2.85], ["O", -2.92, 1.49, -1.3], ["Nb", -3.56, -0.08, -0.15], ["O", 2.45, 1.56, -2.14], ["Nb", -0.78, -2.42, 2.56], ["Nb", -0.79, 2.47, 2.56], ["Nb", 2.76, 2.4, -0.12]], "-1": [["O", -0.05, 0.89, -1.6], ["O", -0.79, 1.48, 1.02], ["O", -1.81, -0.75, -0.15], ["O", 1.76, 0.85, 0.53], ["O", 0.95, -1.62, -0.81], ["O", 0.22, -0.87, 1.86], ["Nb", 2.04, 0.02, 2.58], ["O", 2.74, -1.52, 1.42], ["O", 0.93, 3.28, -0.76], ["O", -1.18, -1.69, -2.86], ["O", -2.93, 1.47, -1.31], ["Nb", -3.55, -0.12, -0.16], ["Nb", -0.78, -2.44, 2.55], ["O", 2.47, 1.56, -2.15], ["Nb", -0.81, 2.46, 2.55], ["Nb", 2.66, -2.48, -0.13]], "-2": [["O", -0.06, 0.95, -1.69], ["O", -0.79, 1.5, 0.98], ["O", -1.83, -0.71, -0.2], ["O", 1.75, 0.9, 0.45], ["O", 0.94, -1.58, -0.87], ["O", 0.22, -0.86, 1.88], ["Nb", 1.99, 0.05, 2.52], ["O", 2.73, -1.47, 1.35], ["O", 0.92, 3.33, -0.83], ["O", -1.2, -1.65, -2.92], ["Nb", -3.56, -0.09, -0.24], ["Nb", -0.81, -2.42, 2.5], ["O", -2.94, 1.51, -1.39], ["Nb", 2.65, -2.45, -0.19], ["Nb", -0.86, 2.5, 2.5], ["O", -0.85, -3.41, 0.98]], "-3": [["O", -0.78, 1.5, 0.99], ["O", -0.05, 0.97, -1.7], ["O", -1.84, -0.7, -0.22], ["O", 1.76, 0.92, 0.41], ["O", 0.98, -1.59, -0.91], ["O", 0.21, -0.88, 1.89], ["Nb", 1.96, 0.05, 2.46], ["O", 2.73, -1.47, 1.32], ["Nb", -3.55, -0.09, -0.28], ["O", 0.93, 3.33, -0.85], ["O", -1.19, -1.64, -2.94], ["Nb", -0.82, -2.44, 2.48], ["O", -2.94, 1.51, -1.41], ["Nb", 2.65, -2.44, -0.23], ["Nb", -0.86, 2.51, 2.48], ["O", -0.86, -3.41, 0.95]]}}}, "notes": {"on all the methods": ["Charges from +3 to −3 were calculated, in a supercell of 70 atoms whose images lie 9.7 Å apart. There, at one mean-value k-point, away from Γ, VASP relaxed 113 defect structures with PBEsol, and then, with r²SCAN, the best at each charge that the defect held. A relaxation stops, often at its first step in the second functional, once it is predicted to gain under 4 meV more in the first or 8 meV in the second (16 after its first step), and that gain is counted. One that runs out of steps may have up to 50 meV left. The size correction (after Kumagai and Oba) uses a static permittivity of 17 to 58 by axis. Of the structures in PBEsol, 36 began from random distortions, at charges of +3, +2, +1, 0, −1, −2 and −3. Where PBEsol left other forms near the best there, the lowest few were relaxed in r²SCAN too. That stage found no clearly lower state that is counted.", "Only the nearest neighbours are listed, so longer bonds may be left out.", "Every value leaves out spin–orbit coupling, which in r²SCAN hardly changes the host's gap.", "The host was relaxed with its symmetry kept. On a coarser k-mesh that both codes took, VASP's gap with the supercell's PAW files differs from our DFT code's in HSE06 by −0.085 eV (−2.1%), and in DD-RSH-CAM by −0.088 eV (−1.8%). The conduction-band bottom is set by our DFT code's gap, so depths below it from VASP's cells would change by as much against VASP's own.", "DD-RSH-CAM's share of exact exchange comes from the electronic permittivity in r²SCAN, and wasn't made self-consistent. Fitted to the screening in the random-phase approximation on r²SCAN's bands, its inverse range is 1.41 Å⁻¹.", "The search can still miss a lower structure. In 91 settled defects of a random sample, twelve further random starting structures at each charge that they held lowered the least energy at some Fermi level by over 0.1 eV in 11, in r²SCAN's first supercell. The median of those falls was 0.4 eV (17% of the gap), and the largest 1.9 eV. Counting unstable charges too, 27 of 424 states fell by over 0.1 eV. This record's values include no such further random structures.", "To scale any error here, 0.1 eV is 2.5% of this crystal's gap in HSE06. The tests and other runs of ours that the methods' notes cite mostly used earlier builds of the programs."], "on r²SCAN": ["Aligned by the mean electrostatic potential, HSE06's valence-band top lies 0.70 eV below r²SCAN's, and its conduction-band bottom 0.35 eV above r²SCAN's, whose gap is 3.01 eV with the supercell's settings. Unless it is said below, a deep level stays put while those edges move, so its depth changes by that edge's shift.", "With r²SCAN, VASP also relaxed the states that are stable or nearly so in a larger supercell, of 168 atoms whose images lie 12.8 Å apart, and corrected them likewise. That changed their energies by +0.24 eV at +3, +0.09 eV at +2, 0.00 eV at +1, 0.00 eV at 0, +0.06 eV at −1, +0.10 eV at −2 and +0.24 eV at −3. The results include those changes, while the structures and the relaxation that follows a capture are the first cell's. Any other charge takes the change of the nearest one that was repeated. Counting from the valence-band top, the first cell alone gave (+3/+2) at 1.11 eV; (+2/+1) at 1.27 eV; (+1/0) at 1.52 eV; (0/−1) at 2.59 eV; (−1/−2) at 3.04 eV; (−2/−3) at 3.37 eV. A still larger cell might move (+3/+2) and (−2/−3) by up to as much again, either way.", "At a charge of −3, it has 6 O at 1.95 to 2.10 Å, where Nb had 6 O at 1.80 to 2.22 Å. At a charge of −2, with one unpaired electron and 79% of the atoms' spin on one Ru, it has 6 O at 1.94 to 2.08 Å, where Nb had 6 O at 1.80 to 2.22 Å. At a charge of −1, with two unpaired electrons and 73% of the atoms' spin on one Ru, it has 6 O at 1.83 to 2.07 Å, where Nb had 6 O at 1.80 to 2.22 Å. At a charge of 0, with three unpaired electrons and 67% of the atoms' spin on one Ru, it has 6 O at 1.82 to 2.08 Å, where Nb had 6 O at 1.80 to 2.22 Å. At a charge of +1, with two unpaired electrons and 64% of the atoms' spin on one Ru, it has 6 O at 1.76 to 2.06 Å, where Nb had 6 O at 1.80 to 2.22 Å.", "Of that relaxation, 0.27 eV is the correction for the cell's size, mostly for the ions' polarisation beyond it. The motion and its forces are only those within the cell. By the forces that set off that motion, the phonons' mean energy is 83 meV, and so the Huang–Rhys factor is 7.7. That makes the band 0.54 eV wide at half its height in the cold, and 0.56 eV at 300 K. The two states' parabolas cross 1.4 eV up, which is the classical barrier to capture without light. Any error in HSE06's gap passes into these energies. Stiff modes rule the phonons' mean energy, so the Huang–Rhys factor is a lower bound. This isn't the light of a transition within Ru's own d or f shells, which wasn't calculated. In our tests of an earlier version of this method in GaN, emission peaks were 0.15 to 0.9 eV too low, or 4 to 26% of its gap.", "Where Ru has a partly filled d or f shell, its levels are less sure, since r²SCAN misplaces such a shell.", "O₂ is taken as no richer than at 1000 K and 1 bar, and all else is at 0 K. With the Fermi level less than 0.88 eV above the valence-band top, or less than 0.68 eV below the conduction-band bottom, its energy is below zero, so it would form until it had pushed the Fermi level back.", "The charge +2 is stable by only 0.11 eV, which is within this method's error, so it may not be stable at all. Its structure at a charge of +3 and +2 isn't described here, and may differ by bonds that are broken or made. In such a compound of Nb, HSE06's gap may be too wide as well as too narrow, and the levels' depths err with it. The edges' error also passes into the formation energies of charged states, and of those with a shallow or localised carrier.", "The chemical potentials rest on energies at 0 K in r²SCAN, by our DFT code, of the elements, the host and any competing phases, each relaxed within its symmetry and searched for lower magnetic states in small cells. Those phases were picked from lists of known and predicted crystals by earlier calculations and learned potentials' estimates, so one may have been missed. Unmeasured cells that seem to be only the host with a little of the guest weren't counted.", "No charge more positive than +3 was calculated, though it may reach one, so a level may be missing, and the formation energy too high."], "on HSE06": ["Our DFT code then relaxed the perfect cell and nine of the defect's structures in HSE06, on the same lattice. The perfect cell's atoms moved by up to 0.11 Å, which gained 1.05 eV, and the defect's structures were given the same moves beforehand. The valence-band top and the gap of 4.08 eV are HSE06's by our DFT code for the crystal's own cell, whose atoms were relaxed likewise, but on a k-mesh and with its symmetry kept. That widened the gap by 0.02 eV.", "At each structure's end our DFT code searched for a lower electronic state, with the net spin free. The atoms were held in that search, so it can miss a state that is lower only once they have moved. For the states that count it found none more than 0.03 eV lower.", "At a charge of +2 the defect was also relaxed from the structure and spin that it first had in DD-RSH-CAM, which gave no clearly lower state that it holds tightly. At a charge of 0 the defect was also relaxed from this hybrid's state at a charge of −1, with a further hole put on another O nearby, which gave no clearly lower state with that hole trapped.", "With r²SCAN, VASP also relaxed the states that are stable or nearly so in a larger supercell, of 168 atoms whose images lie 12.8 Å apart, and corrected them likewise. That changed their energies by +0.24 eV at +3, +0.09 eV at +2, 0.00 eV at +1, 0.00 eV at 0, +0.06 eV at −1, +0.10 eV at −2 and +0.24 eV at −3. HSE06 wasn't run in that cell, and its energies at those charges are given the same changes. A still larger cell might move a level by up to as much again, either way. Any other charge takes the change of the nearest one that was repeated.", "As the Fermi level rises through the gap, the defect's charge goes from +3 to +2, then +1, then 0, then −1, then −2, then −3. (+3/+2) lies 0.63 eV above the valence-band top and 3.45 eV below the conduction-band bottom. (+2/+1) lies 0.83 eV above the valence-band top and 3.25 eV below the conduction-band bottom. (+1/0) lies 1.26 eV above the valence-band top and 2.82 eV below the conduction-band bottom. (0/−1) lies 2.31 eV above the valence-band top and 1.77 eV below the conduction-band bottom. (−1/−2) lies 2.92 eV above the valence-band top and 1.16 eV below the conduction-band bottom. (−2/−3) lies 3.61 eV above the valence-band top and 0.47 eV below the conduction-band bottom.", "Counting from the valence-band top, the study from r²SCAN's energies, in HSE06's gap of 4.06 eV on r²SCAN's structure, has (+3/+2) at 0.97 eV; (+2/+1) at 1.18 eV; (+1/0) at 1.52 eV; (0/−1) at 2.64 eV; (−1/−2) at 3.09 eV; (−2/−3) at 3.51 eV.", "At a charge of −3, it has 6 O at 1.98 to 2.16 Å, where Nb had 6 O at 1.76 to 2.22 Å, and lies 0.3 Å off the site. At a charge of −2, with one unpaired electron and 81% of the atoms' spin on one Ru, it has 6 O at 1.96 to 2.09 Å, where Nb had 6 O at 1.76 to 2.22 Å. At a charge of −1, with two unpaired electrons and 68% of the atoms' spin on one Ru, it has 6 O at 1.80 to 2.09 Å, where Nb had 6 O at 1.76 to 2.22 Å. At a charge of 0, with three unpaired electrons and 62% of the atoms' spin on one Ru, it has 6 O at 1.79 to 2.09 Å, where Nb had 6 O at 1.76 to 2.22 Å. At a charge of +1, with two unpaired electrons and 58% of the atoms' spin on one Ru, it has 5 O at 1.70 to 2.02 Å, where Nb had 5 O at 1.76 to 2.13 Å.", "The defect's own relaxation in HSE06 gained 0.19 eV at +3, 0.10 eV at +2, 0.09 eV at +1, 0.04 eV at 0, 0.08 eV at −1, 0.18 eV at −2 and 0.30 eV at −3.", "At a charge of −1 the defect can capture a hole from the valence-band top, which frees 2.31 eV. The atoms then move, by 1.2 amu^½ Å in mass-weighted distance, and give 0.73 eV to phonons, so the emission peaks at 1.58 eV. Of that relaxation, 0.28 eV is the correction for the cell's size, mostly for the ions' polarisation beyond it. The motion and its forces are only those within the cell. By the forces that set off that motion, the phonons' mean energy is 88 meV, and so the Huang–Rhys factor is 8.3. That makes the band 0.60 eV wide at half its height in the cold, and 0.62 eV at 300 K. The two states' parabolas cross 0.86 eV up, which is the classical barrier to capture without light. Any error in HSE06's gap passes into these energies. Stiff modes rule the phonons' mean energy, so the Huang–Rhys factor is a lower bound. This isn't the light of a transition within Ru's own d or f shells, which wasn't calculated. This hybrid's light, as it's calculated here, wasn't checked against measurement.", "Where Ru has a partly filled d or f shell, its levels are less sure, since its starting structures and spins come from semilocal functionals, and a hybrid too can misplace such a shell.", "The charge +2 is stable by only 0.10 eV, which is within this method's error, so it may not be stable at all. In such a compound of Nb, HSE06's gap may be too wide as well as too narrow, and the levels' depths err with it.", "The search can miss holes that are trapped on separate anions, and the hybrid was given a further start for them only where its notes say so, on one choice of atoms. So a state with several holes may lie lower than any here, by some tenths of an eV or more, which would move or add levels on the valence band's side.", "No charge more positive than +3 was calculated, though it may reach one, so a level may be missing, and the formation energy too high.", "A further hole began with its spin parallel to the others. "], "on DD-RSH-CAM": ["Our DFT code then relaxed the perfect cell and nine of the defect's structures in DD-RSH-CAM, on the same lattice. The perfect cell's atoms moved by up to 0.15 Å, which gained 1.88 eV, and the defect's structures were given the same moves beforehand. The valence-band top and the gap of 4.82 eV are DD-RSH-CAM's by our DFT code for the crystal's own cell, whose atoms were relaxed likewise, but on a k-mesh and with its symmetry kept. That hardly changed the gap. DD-RSH-CAM's share of exact exchange falls from 100% at short range to 18% at long range, which is the inverse of the crystal's electronic permittivity, and is half way between at 0.3 Å. Where a band edge is made of d levels whose shell isn't full, DD-RSH-CAM's gap can be far too wide: by 1 to 3 eV in the monoxides from MnO to NiO (Liu et al., 2020, J. Phys.: Condens. Matter 32, 015502). In our tests it is 0.7 eV too wide in TiO₂, whose shell is empty, and in LiCoO₂, whose cobalt has no moment, it is 6.5 eV where HSE06 gives 4.2.", "At each structure's end our DFT code searched for a lower electronic state, with the net spin free. The atoms were held in that search, so it can miss a state that is lower only once they have moved. At a charge of +3 it found a state 0.24 eV lower, with a net moment of 0.0 μB, which isn't counted, since the host's atoms take moments in it. At a charge of +2 the state that counts is that search's, with one unpaired electron, and lies 0.55 eV below the state with one unpaired electron from which the search began, which is part of its gain on relaxing.", "At a charge of +2 the defect was also relaxed from the structure and spin that it first had in HSE06, which gave no clearly lower state that it holds tightly. At a charge of 0 the defect was also relaxed from this hybrid's state at a charge of −1, with a further hole put on another O nearby, which gave no clearly lower state with that hole trapped.", "With r²SCAN, VASP also relaxed the states that are stable or nearly so in a larger supercell, of 168 atoms whose images lie 12.8 Å apart, and corrected them likewise. That changed their energies by +0.24 eV at +3, +0.09 eV at +2, 0.00 eV at +1, 0.00 eV at 0, +0.06 eV at −1, +0.10 eV at −2 and +0.24 eV at −3. DD-RSH-CAM wasn't run in that cell, and its energies at those charges are given the same changes. A still larger cell might move a level by up to as much again, either way. Any other charge takes the change of the nearest one that was repeated.", "As the Fermi level rises through the gap, the defect's charge goes from +3 to +2, then +1, then 0, then −1, then −2, then −3. (+3/+2) lies 0.05 eV above the valence-band top and 4.77 eV below the conduction-band bottom. (+2/+1) lies 1.51 eV above the valence-band top and 3.30 eV below the conduction-band bottom. (+1/0) lies 1.64 eV above the valence-band top and 3.18 eV below the conduction-band bottom. (0/−1) lies 2.73 eV above the valence-band top and 2.09 eV below the conduction-band bottom. (−1/−2) lies 3.32 eV above the valence-band top and 1.50 eV below the conduction-band bottom. (−2/−3) lies 4.16 eV above the valence-band top and 0.66 eV below the conduction-band bottom.", "Counting from the valence-band top, the study from r²SCAN's energies, in HSE06's gap of 4.1 eV, has (+3/+2) at 0.97 eV; (+2/+1) at 1.18 eV; (+1/0) at 1.52 eV; (0/−1) at 2.64 eV; (−1/−2) at 3.09 eV; (−2/−3) at 3.51 eV.", "At a charge of −3, it has 6 O at 1.98 to 2.18 Å, where Nb had 6 O at 1.75 to 2.21 Å, and lies 0.3 Å off the site. At a charge of −2, with one unpaired electron and 84% of the atoms' spin on one Ru, it has 6 O at 1.96 to 2.09 Å, where Nb had 6 O at 1.75 to 2.21 Å. At a charge of −1, with two unpaired electrons and 71% of the atoms' spin on one Ru, it has 6 O at 1.79 to 2.10 Å, where Nb had 6 O at 1.75 to 2.21 Å. At a charge of 0, with three unpaired electrons and 64% of the atoms' spin on one Ru, it has 6 O at 1.77 to 2.09 Å, where Nb had 6 O at 1.75 to 2.21 Å. At a charge of +1, with two unpaired electrons and 55% of the atoms' spin on one Ru, it has 6 O at 1.85 to 2.00 Å, where Nb had 5 O at 1.75 to 2.12 Å.", "The defect's own relaxation in DD-RSH-CAM gained 0.35 eV at +3, 0.79 eV at +2, 0.32 eV at +1, 0.07 eV at 0, 0.11 eV at −1, 0.30 eV at −2 and 0.50 eV at −3.", "At a charge of −1 the defect can capture a hole from the valence-band top, which frees 2.73 eV. The atoms then move, by 1.3 amu^½ Å in mass-weighted distance, and give 0.81 eV to phonons, so the emission peaks at 1.92 eV. Of that relaxation, 0.29 eV is the correction for the cell's size, mostly for the ions' polarisation beyond it. The motion and its forces are only those within the cell. By the forces that set off that motion, the phonons' mean energy is 89 meV, and so the Huang–Rhys factor is 9.1. That makes the band 0.63 eV wide at half its height in the cold, and 0.65 eV at 300 K. The two states' parabolas cross 1.1 eV up, which is the classical barrier to capture without light. Any error in DD-RSH-CAM's gap passes into these energies. Stiff modes rule the phonons' mean energy, so the Huang–Rhys factor is a lower bound. This isn't the light of a transition within Ru's own d or f shells, which wasn't calculated. This hybrid's light, as it's calculated here, wasn't checked against measurement.", "Where Ru has a partly filled d or f shell, its levels are less sure, since its starting structures and spins come from semilocal functionals, and a hybrid too can misplace such a shell. That near the valence-band top, and at so high a charge, (+3/+2) may not lie in the gap at all, given the error of the correction for the cell's size.", "The charge +1 is stable by only 0.06 eV, which is within this method's error, so it may not be stable at all.", "The search can miss holes that are trapped on separate anions, and the hybrid was given a further start for them only where its notes say so, on one choice of atoms. So a state with several holes may lie lower than any here, by some tenths of an eV or more, which would move or add levels on the valence band's side.", "A further hole began with its spin parallel to the others. "]}, "run_times": ["HSE06 single point, with a search for lower states, in our DFT code, 2 runs (70 atoms): 276 to 539 s each on 8 vCPUs (AMD EPYC).", "HSE06 relaxation, with a search for lower states, in our DFT code, 10 runs (70 atoms): 216 to 2,720 s each on 8 vCPUs (AMD EPYC, Intel Xeon).", "HSE06 band edges of the host in our DFT code (14 atoms): 23 s on 16 vCPUs (AMD EPYC).", "HSE06 relaxation of the host's own cell in our DFT code (14 atoms): 71 s on 8 vCPUs (AMD EPYC).", "HSE06 band edges of the host in our DFT code (14 atoms): 105 s on 8 vCPUs (Intel Xeon).", "DD-RSH-CAM single point, with a search for lower states, in our DFT code, 2 runs (70 atoms): 458 to 679 s each on 8 vCPUs (AMD EPYC).", "DD-RSH-CAM relaxation, with a search for lower states, in our DFT code, 10 runs (70 atoms): 336 to 8,479 s each on 8 vCPUs (AMD EPYC, Intel Xeon).", "DD-RSH-CAM band edges of the host in our DFT code (14 atoms): 26 s on 16 vCPUs (AMD EPYC).", "DD-RSH-CAM relaxation of the host's own cell in our DFT code (14 atoms): 243 s on 8 vCPUs (Intel Xeon).", "DD-RSH-CAM band edges of the host in our DFT code (14 atoms): 176 s on 8 vCPUs (Intel Xeon).", "HSE06 single point of a reference in our DFT code, 2 runs (1 to 2 atoms): 20 to 45 s each on 8 vCPUs (AMD EPYC).", "r²SCAN single point, with a search for lower states, in our DFT code, 8 runs (70 atoms): 54 to 215 s each on 8 vCPUs (AMD EPYC, Intel Xeon).", "r²SCAN single point of a reference in our DFT code, 2 runs (1 to 2 atoms): 5 to 10 s each on 8 vCPUs (AMD EPYC).", "G₀W₀ of the host in our DFT code (14 atoms): 17 s on 16 vCPUs (AMD EPYC).", "G₀W₀ of a doped supercell in our DFT code, 2 runs (70 atoms): 56 to 57 s each on 16 vCPUs (AMD EPYC)."]}